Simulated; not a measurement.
{"formula": "PtSn", "space_group": "P6_3/mmc", "property": "Bader charges", "method": {"name": "r²SCAN, with Bader's analysis of the density", "program": "our DFT code", "known_error": "In our tests on over 100 crystals, our DFT code's and VASP's mean charges of an element differed by 0.01 e in the median, and by about 0.3 e at most, in perchlorates, where our DFT code's match a calculation with all the electrons."}, "notes": ["A Bader charge is not an oxidation state: in a salt it's usually smaller, and in an alloy it also counts how the atoms share the space.", "Our own script averages the atoms' charges, and gives any maximum of the density on a bond between two like atoms of a non-metal or metalloid to those atoms.", "Electrons between the atoms, as in an electride, count as an atom's unless the density has a maximum there.", "The values leave out spin–orbit coupling."], "values": {"mean_charges_e": {"Pt": -0.92, "Sn": 0.92}, "mean_basin_volumes_Å3": {"Pt": 22.2, "Sn": 18.4}}, "structure": {"cell": {"a": 4.138, "c": 5.475}, "sites": [["Pt", "2a", 0, 0, 0], ["Sn", "2c", "1/3", "2/3", 0.25]], "relaxed_in": "r²SCAN", "starting_structure": "a measured one from the Crystallography Open Database"}, "ground_state": {"method": "r²SCAN", "program": "our DFT code", "energy_above_hull_meV_per_atom": 0, "magnetic_order": "none"}, "run_times": {"this_property": ["Our DFT code, r²SCAN single point with Bader charges (4 atoms, 3,072 k-points): 10 s on 4 vCPUs (Intel Xeon 6975P-C)."]}}